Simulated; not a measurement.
{"formula": "InAlAs2", "space_group": "R3m", "property": "shifts of the vibrations at Γ with pressure", "method": {"name": "harmonic modes at Γ, from force constants by displacements in r²SCAN+rVV10, in cells with 2% less and more volume, with the shape and atoms relaxed", "program": "The DFT code, with our own scripts for the modes and their slopes", "known_error": "In our tests on 14 insulators without moments, half of 62 measured slopes, all under 10 cm⁻¹ per GPa, were met within 0.4, and nine in ten within 1.1."}, "notes": ["A Grüneisen parameter is −d ln ν/d ln V, and a slope is that times the frequency over the bulk modulus, both at zero pressure and 0 K.", "In our tests, two codes' Grüneisen parameters differed by up to 0.15 for lines above 170 cm⁻¹, and mostly by up to 0.4 for those from 90 to 150, and none under 90 was compared. For a line near 90 cm⁻¹ that pressure softens fast, they were −5.9 and −4.4.", "Polar modes are taken at their transverse frequencies."], "caution": "The crystal's structure or ground state is in some doubt; see the notes after the results.", "values": {"highest_mode_slope_cm-1_per_GPa": 5.8, "highest_mode_gruneisen_parameter": 1.1, "least_gruneisen_parameter_of_modes_from_50_cm-1": -1.7, "modes": [{"frequency_cm-1": 57, "symmetry": "E", "allowed_in": "Raman and infrared", "gruneisen_parameter": -1.7, "slope_cm-1_per_GPa": -1.4, "kinetic_energy_and_motion": "As 60%, In 24%, Al 17%"}, {"frequency_cm-1": 194, "symmetry": "A1", "allowed_in": "Raman and infrared", "gruneisen_parameter": 0.79, "slope_cm-1_per_GPa": 2.2, "kinetic_energy_and_motion": "As 55%, In 38%"}, {"frequency_cm-1": 211, "symmetry": "A1", "allowed_in": "Raman and infrared", "gruneisen_parameter": 1.38, "slope_cm-1_per_GPa": 4.3, "kinetic_energy_and_motion": "As 78%, In 22%; stretches In–As"}, {"frequency_cm-1": 228, "symmetry": "E", "allowed_in": "Raman and infrared", "gruneisen_parameter": 1.18, "slope_cm-1_per_GPa": 3.9, "kinetic_energy_and_motion": "As 63%, In 37%; stretches In–As"}, {"frequency_cm-1": 329, "symmetry": "E", "allowed_in": "Raman and infrared", "gruneisen_parameter": 1.48, "slope_cm-1_per_GPa": 7.2, "kinetic_energy_and_motion": "Al 74%, As 26%; stretches Al–As"}, {"frequency_cm-1": 356, "symmetry": "A1", "allowed_in": "Raman and infrared", "gruneisen_parameter": 1.1, "slope_cm-1_per_GPa": 5.8, "kinetic_energy_and_motion": "Al 84%, As 16%; stretches Al–As"}], "bulk_modulus_GPa": 68, "percent_change_of_axes_for_1_percent_of_volume": {"a": 0.34, "c": 0.32}}, "structure": {"cell": {"a": 4.149, "c": 20.368}, "sites": [["In", "3a", 0, 0, 0], ["Al", "3a", 0, 0, 0.4989], ["As", "3a", 0, 0, 0.1293], ["As", "3a", 0, 0, 0.6186]], "relaxed_in": "r²SCAN+rVV10", "starting_structure": "a guess, made by putting other elements into another crystal's structure, and relaxing or resizing it with learned potentials"}, "ground_state": {"method": "r²SCAN+rVV10", "program": "dft", "energy_above_hull_meV_per_atom": 25, "magnetic_order": "none"}, "notes_on_the_results": {"notes": ["A separate calculation of its harmonic spectrum, by frozen waves, found no imaginary mode at its own wavevectors.", "The remaining notes are on the crystal's structure and ground state.", "The crystal lies 25 meV per atom above another structure of this formula, one from Alexandria in space group I-42d.", "At its size, the gap in r²SCAN+rVV10 is typically 20 to 40% too narrow, by our tests, and can be under half the real one."]}, "run_times": {"this_property": ["r²SCAN+rVV10 relaxation in a fixed cell, 5 runs (4 atoms, 392 k-points): from 10 s (2 steps) to 18 s (3 steps) on 4 vCPUs (AMD EPYC), summing to 74 s.", "r²SCAN+rVV10 finite-difference Γ-point phonons with their ground state, 4 runs (4 atoms): from 21 s (256 k-points) to 46 s (864 k-points) on 16 vCPUs (AMD EPYC), summing to 2.4 min.", "Together these used 43 vCPU-minutes."]}}